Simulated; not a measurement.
{"formula": "C17H14O8", "space_group": "P-1", "property": "electric field gradients and quadrupole couplings", "method": {"name": "r²SCAN+rVV10", "program": "dft", "known_error": "In our tests on 74 crystals, 83 quadrupole couplings of various elements lay typically 10% from the measured ones, and within 25% four times in five, though small ones can be far off."}, "notes": ["The gradients are for atoms at rest. Vzz is the tensor's principal value of largest size. A coupling is the size of eQVzz/h, for the isotope's tabulated quadrupole moment Q (Stone, IAEA, INDC(NDS)-0833, 2021). A site's number counts its element's sites in the structure's order.", "Our tests had no ²H. Where water or a CH₃, NH₃ or NH₄ group turns, a measured coupling is an average, and can be far smaller."], "caution": "Some of these results are doubtful; see the notes after them.", "values": {"sites": {"C1": {"Vzz_1e21_V_per_m2": -3.59, "asymmetry": 0.27}, "C2": {"Vzz_1e21_V_per_m2": 0.44, "asymmetry": 0.96}, "C3": {"Vzz_1e21_V_per_m2": 4.02, "asymmetry": 0.26}, "C4": {"Vzz_1e21_V_per_m2": -3.59, "asymmetry": 0.63}, "C5": {"Vzz_1e21_V_per_m2": 1.39, "asymmetry": 0.33}, "C6": {"Vzz_1e21_V_per_m2": 0.93, "asymmetry": 0.52}, "C7": {"Vzz_1e21_V_per_m2": -3.86, "asymmetry": 0.94}, "C8": {"Vzz_1e21_V_per_m2": -3.87, "asymmetry": 0.29}, "C9": {"Vzz_1e21_V_per_m2": -2.01, "asymmetry": 0.85}, "C10": {"Vzz_1e21_V_per_m2": -3.6, "asymmetry": 0.48}, "C11": {"Vzz_1e21_V_per_m2": 5.31, "asymmetry": 0.11}, "C12": {"Vzz_1e21_V_per_m2": 3.73, "asymmetry": 0.15}, "C13": {"Vzz_1e21_V_per_m2": 3.77, "asymmetry": 0.42}, "C14": {"Vzz_1e21_V_per_m2": 3.02, "asymmetry": 0.95}, "C15": {"Vzz_1e21_V_per_m2": 1.37, "asymmetry": 0.23}, "C16": {"Vzz_1e21_V_per_m2": 5.26, "asymmetry": 0.12}, "C17": {"Vzz_1e21_V_per_m2": 0.82, "asymmetry": 0.55}, "H1": {"Vzz_1e21_V_per_m2": 2.88, "asymmetry": 0.09, "isotope": "2H", "quadrupole_coupling_size_MHz": 0.199, "highest_NQR_line_MHz": 0.154}, "H2": {"Vzz_1e21_V_per_m2": 2.97, "asymmetry": 0.1, "isotope": "2H", "quadrupole_coupling_size_MHz": 0.205, "highest_NQR_line_MHz": 0.159}, "H3": {"Vzz_1e21_V_per_m2": 2.74, "asymmetry": 0.09, "isotope": "2H", "quadrupole_coupling_size_MHz": 0.189, "highest_NQR_line_MHz": 0.146}, "H4": {"Vzz_1e21_V_per_m2": 3.06, "asymmetry": 0.17, "isotope": "2H", "quadrupole_coupling_size_MHz": 0.212, "highest_NQR_line_MHz": 0.168}, "H5": {"Vzz_1e21_V_per_m2": 2.77, "asymmetry": 0.1, "isotope": "2H", "quadrupole_coupling_size_MHz": 0.191, "highest_NQR_line_MHz": 0.148}, "H6": {"Vzz_1e21_V_per_m2": 2.65, "asymmetry": 0.07, "isotope": "2H", "quadrupole_coupling_size_MHz": 0.183, "highest_NQR_line_MHz": 0.141}, "H7": {"Vzz_1e21_V_per_m2": 2.74, "asymmetry": 0.04, "isotope": "2H", "quadrupole_coupling_size_MHz": 0.189, "highest_NQR_line_MHz": 0.144}, "H8": {"Vzz_1e21_V_per_m2": 2.81, "asymmetry": 0.1, "isotope": "2H", "quadrupole_coupling_size_MHz": 0.194, "highest_NQR_line_MHz": 0.15}, "H9": {"Vzz_1e21_V_per_m2": 2.78, "asymmetry": 0.08, "isotope": "2H", "quadrupole_coupling_size_MHz": 0.192, "highest_NQR_line_MHz": 0.148}, "H10": {"Vzz_1e21_V_per_m2": 2.78, "asymmetry": 0.05, "isotope": "2H", "quadrupole_coupling_size_MHz": 0.192, "highest_NQR_line_MHz": 0.146}, "H11": {"Vzz_1e21_V_per_m2": 2.81, "asymmetry": 0.03, "isotope": "2H", "quadrupole_coupling_size_MHz": 0.194, "highest_NQR_line_MHz": 0.147}, "H12": {"Vzz_1e21_V_per_m2": 2.82, "asymmetry": 0.09, "isotope": "2H", "quadrupole_coupling_size_MHz": 0.195, "highest_NQR_line_MHz": 0.15}, "H13": {"Vzz_1e21_V_per_m2": 2.78, "asymmetry": 0.02, "isotope": "2H", "quadrupole_coupling_size_MHz": 0.192, "highest_NQR_line_MHz": 0.145}, "H14": {"Vzz_1e21_V_per_m2": 2.74, "asymmetry": 0.08, "isotope": "2H", "quadrupole_coupling_size_MHz": 0.189, "highest_NQR_line_MHz": 0.146}, "O1": {"Vzz_1e21_V_per_m2": 16.6, "asymmetry": 0.59, "Vzz_axis": "at 33° to its shortest bond (to C)", "isotope": "17O", "quadrupole_coupling_size_MHz": 10.3, "highest_NQR_line_MHz": 2.9}, "O2": {"Vzz_1e21_V_per_m2": -17.0, "asymmetry": 0.16, "Vzz_axis": "at 89° to its shortest bond (to C)", "isotope": "17O", "quadrupole_coupling_size_MHz": 10.5, "highest_NQR_line_MHz": 3.14}, "O3": {"Vzz_1e21_V_per_m2": 14.0, "asymmetry": 0.6, "Vzz_axis": "at 50° to the line to its nearest atom, an H", "isotope": "17O", "quadrupole_coupling_size_MHz": 8.64, "highest_NQR_line_MHz": 2.44}, "O4": {"Vzz_1e21_V_per_m2": -13.1, "asymmetry": 0.29, "Vzz_axis": "at 86° to its shortest bond (to C)", "isotope": "17O", "quadrupole_coupling_size_MHz": 8.09, "highest_NQR_line_MHz": 2.39}, "O5": {"Vzz_1e21_V_per_m2": 17.6, "asymmetry": 0.81, "Vzz_axis": "at 34° to its shortest bond (to C)", "isotope": "17O", "quadrupole_coupling_size_MHz": 10.9, "highest_NQR_line_MHz": 2.97}, "O6": {"Vzz_1e21_V_per_m2": 15.3, "asymmetry": 0.31, "Vzz_axis": "at 34° to its shortest bond (to C)", "isotope": "17O", "quadrupole_coupling_size_MHz": 9.5, "highest_NQR_line_MHz": 2.8}, "O7": {"Vzz_1e21_V_per_m2": -14.7, "asymmetry": 0.04, "Vzz_axis": "at 90° to its shortest bond (to C)", "isotope": "17O", "quadrupole_coupling_size_MHz": 9.08, "highest_NQR_line_MHz": 2.72}, "O8": {"Vzz_1e21_V_per_m2": 15.5, "asymmetry": 0.41, "Vzz_axis": "at 29° to its shortest bond (to C)", "isotope": "17O", "quadrupole_coupling_size_MHz": 9.61, "highest_NQR_line_MHz": 2.8}}}, "structure": {"cell": {"a": 7.95, "b": 8.02, "c": 12.732, "alpha": 79.98, "beta": 85.37, "gamma": 61.85}, "sites": [["C", "2i", 0.0161, 0.2573, 0.4972], ["C", "2i", 0.0404, 0.6561, 0.6087], ["C", "2i", 0.0543, 0.719, 0.8627], ["C", "2i", 0.0755, 0.4079, 0.3214], ["C", "2i", 0.0976, 0.8056, 0.4368], ["C", "2i", 0.1329, 0.7248, 0.9583], ["C", "2i", 0.1408, 0.524, 0.8204], ["C", "2i", 0.2157, 0.6272, 0.644], ["C", "2i", 0.2438, 0.3517, 0.9029], ["C", "2i", 0.2527, 0.5583, 0.0204], ["C", "2i", 0.2725, 0.7168, 0.1555], ["C", "2i", 0.2693, 0.7785, 0.4746], ["C", "2i", 0.2985, 0.372, 0.9944], ["C", "2i", 0.2942, 0.1565, 0.8831], ["C", "2i", 0.3313, 0.6851, 0.5788], ["C", "2i", 0.3648, 0.956, 0.7542], ["C", "2i", 0.3893, 0.8502, 0.4047], ["H", "2i", 0.0493, 0.8784, 0.3567], ["H", "2i", 0.0909, 0.8633, 0.9801], ["H", "2i", 0.1192, 0.78, 0.1703], ["H", "2i", 0.2346, 0.292, 0.4773], ["H", "2i", 0.278, 0.8954, 0.7981], ["H", "2i", 0.3059, 0.8185, 0.1016], ["H", "2i", 0.3136, 0.9408, 0.3321], ["H", "2i", 0.3497, 0.6716, 0.2301], ["H", "2i", 0.3423, 0.9785, 0.669], ["H", "2i", 0.3805, 0.2469, 0.052], ["H", "2i", 0.4303, 0.9329, 0.4471], ["H", "2i", 0.4672, 0.6584, 0.6084], ["H", "2i", 0.4785, 0.2684, 0.6178], ["H", "2i", 0.5148, 0.8623, 0.7742], ["O", "2i", 0.009, 0.4945, 0.2213], ["O", "2i", 0.0676, 0.1411, 0.1927], ["O", "2i", 0.1787, 0.2351, 0.5356], ["O", "2i", 0.2261, 0.3974, 0.3467], ["O", "2i", 0.2805, 0.5274, 0.7434], ["O", "2i", 0.3074, 0.1441, 0.7797], ["O", "2i", 0.3215, 0.024, 0.9541], ["O", "2i", 0.3325, 0.5441, 0.1109]], "relaxed_in": "r²SCAN+rVV10", "starting_structure": "a measured one from the Crystallography Open Database"}, "ground_state": {"method": "r²SCAN+rVV10", "program": "dft", "energy_above_hull_meV_per_atom": 265, "magnetic_order": "none"}, "notes_on_the_results": {"notes": ["By Löwdin's projections, O1's p orbital along the axis of Vzz holds 1.26 electrons, and the two across it 1.72 each on average; O2's p orbital along the axis of Vzz holds 1.84 electrons, and the two across it 1.45 each on average; O5's p orbital along the axis of Vzz holds 1.24 electrons, and the two across it 1.72 each on average. These counts move charge from anions to cations, so they compare only between sites with like neighbours, and to about 0.03 electron. In our tests such counts followed large changes of a gradient, but not always those of about 10%.", "Where the asymmetry is near 1, Vzz's sign and axis say little.", "The remaining notes are on the crystal's structure and ground state.", "In our tests on crystals of molecules, so narrow a gap in r²SCAN+rVV10 was typically 25 to 40% narrower than HSE06's, which may itself be too narrow."]}, "run_times": {"this_property": ["r²SCAN+rVV10 single point with electric field gradients (78 atoms, 75 k-points): 83 s on 16 vCPUs (Intel Xeon).", "r²SCAN+rVV10 single point (78 atoms, 75 k-points): 1.7 min on 16 vCPUs (Intel Xeon).", "Together these used 49 vCPU-minutes."]}}